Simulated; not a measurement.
{"material": "amorphous B₀.₈Y₀.₂O₁.₅ on GaN", "family": "amorphous insulators on GaN and silicon carbide", "design": {"channel": "GaN", "host": "B", "guest": "Y", "share": 0.2, "nitrogen": 0}, "what": "one periodic stack of amorphous B₀.₈Y₀.₂O₁.₅ and GaN(0001), with two interfaces", "formula": "Ga120Y10B40H18N120O84", "method": "Quenched from the melt with the learned potential PET-MAD, and partly relaxed in r²SCAN with the channel's inner planes held. The barriers use this stack's line-up, HSE06 edges for the channel, and dielectric-dependent PBE0 edges for the vibrating glass. The channel is two mirrored halves, whose backs are capped with hydrogen and face each other across a gap.", "check_against_measurements": {"summary": "Barriers for holes were compared with 18 photoemission values from three groups, mostly of simple oxides on GaN. A change of insulator within one group's values was 0.63 eV off, against 1.03 eV for predicting no change, but among the metal oxides alone it was hardly better than predicting no change. Barriers for electrons failed the same check (1.6 eV off, no better than no change), and oxynitrides, the interface's own dipole and the other properties are unchecked.", "properties": {"barrier for holes": {"bar": "missed, with an error in a change of 0.63 eV, where 0.5 was allowed and predicting no change gives 1.03", "least_change_taken_as_resolved": "0.65 eV"}}, "failed": {"barrier for electrons": "an error in a change of 1.63 eV, against a bar of 0.50 and 1.60 for predicting no change"}}, "known_limit": "Against 12 measured cases on GaN and SiC, ten of this method's conduction edges were within about 0.8 eV, as often high as low. MgO's was about 3 eV too low, and that of an oxide of Al and Ti 1.5 eV too high. So a change in the barrier for electrons between insulators was no better than predicting none.", "caveats": ["By our own rule, a cell is partly crystallised if its cations' strongest Bragg peak is over half a perfect crystal's. Glassy ones have 0.15 to 0.4 of it, and some lie between.", "The hybrid's gaps of these glasses can miss those of real films by about 2 eV either way. Silica's is 9.9 eV against a measured 8.9 (Afanas'ev and Stesmans, 2000), and MgO's barriers on GaN are 2.3 eV for holes and 0.1 for electrons, against a measured 1.2 and 2.8 (Supardan and colleagues, 2019)."], "quench_ps": 13.8, "partly_crystallised": false, "strongest_bragg_peak_of_the_cations": 0.187, "barriers_ev": {"electrons": 4.037, "holes": 1.243}, "r2scan_gap_at_one_k_point_ev": 1.201, "largest_force_left_ev_angstrom": 0.17, "structure_from_learned_potential": {"lattice_angstrom": [[9.567, 5.524, 0.0], [-9.567, 5.524, 0.0], [0.0, 0.0, 47.068]], "sites_fractional": [["Ga", 0.9972, 0.4944, 0.5967], ["Ga", 0.1667, 0.8386, 0.5953], ["Ga", 0.0007, 0.0033, 0.5883], ["Ga", 0.1684, 0.3394, 0.5979], ["Ga", 0.3333, 0.669, 0.5966], ["Ga", 0.3344, 0.1708, 0.5989], ["Ga", 0.5027, 0.4998, 0.5951], ["Ga", 0.6645, 0.8333, 0.5963], ["Ga", 0.4922, 0.9957, 0.5943], ["Ga", 0.666, 0.3363, 0.5968], ["Ga", 0.8373, 0.6697, 0.5963], ["Ga", 0.8376, 0.1702, 0.5945], ["N", 0.1628, 0.6671, 0.5838], ["N", 0.3293, 0.005, 0.5817], ["N", 0.1682, 0.1713, 0.5831], ["N", 0.3378, 0.5051, 0.5829], ["N", 0.5003, 0.8333, 0.5817], ["N", 0.4995, 0.332, 0.5822], ["N", 0.6701, 0.6689, 0.5832], ["N", 0.8313, 0.9997, 0.582], ["N", 0.6645, 0.1668, 0.5841], ["N", 0.8331, 0.5011, 0.583], ["N", 0.9994, 0.8356, 0.5809], ["N", 0.0041, 0.3354, 0.581], ["Ga", 0.1661, 0.6662, 0.5416], ["Ga", 0.3324, 0.0013, 0.5408], ["Ga", 0.1697, 0.1699, 0.5408], ["Ga", 0.3339, 0.501, 0.5414], ["Ga", 0.4997, 0.8327, 0.5407], ["Ga", 0.4998, 0.3326, 0.5411], ["Ga", 0.6672, 0.6668, 0.5413], ["Ga", 0.8313, 0.9997, 0.54], ["Ga", 0.666, 0.1671, 0.5414], ["Ga", 0.8334, 0.4998, 0.5414], ["Ga", 0.9999, 0.8319, 0.5397], ["Ga", 0.0016, 0.3343, 0.5405], ["N", 0.0, 0.5, 0.5273], ["N", 0.1667, 0.8333, 0.5273], ["N", 0.0, 0.0, 0.5273], ["N", 0.1667, 0.3333, 0.5273], ["N", 0.3333, 0.6667, 0.5273], ["N", 0.3333, 0.1667, 0.5273], ["N", 0.5, 0.5, 0.5273], ["N", 0.6667, 0.8333, 0.5273], ["N", 0.5, 0.0, 0.5273], ["N", 0.6667, 0.3333, 0.5273], ["N", 0.8333, 0.6667, 0.5273], ["N", 0.8333, 0.1667, 0.5273], ["Ga", 0.0, 0.5, 0.4857], ["Ga", 0.1667, 0.8333, 0.4857], ["Ga", 0.0, 0.0, 0.4857], ["Ga", 0.1667, 0.3333, 0.4857], ["Ga", 0.3333, 0.6667, 0.4857], ["Ga", 0.3333, 0.1667, 0.4857], ["Ga", 0.5, 0.5, 0.4857], ["Ga", 0.6667, 0.8333, 0.4857], ["Ga", 0.5, 0.0, 0.4857], ["Ga", 0.6667, 0.3333, 0.4857], ["Ga", 0.8333, 0.6667, 0.4857], ["Ga", 0.8333, 0.1667, 0.4857], ["N", 0.1667, 0.6667, 0.4722], ["N", 0.3333, 1.0, 0.4722], ["N", 0.1667, 0.1667, 0.4722], ["N", 0.3333, 0.5, 0.4722], ["N", 0.5, 0.8333, 0.4722], ["N", 0.5, 0.3333, 0.4722], ["N", 0.6667, 0.6667, 0.4722], ["N", 0.8333, 1.0, 0.4722], ["N", 0.6667, 0.1667, 0.4722], ["N", 0.8333, 0.5, 0.4722], ["N", 0.0, 0.8333, 0.4722], ["N", 1.0, 0.3333, 0.4722], ["Ga", 0.1667, 0.6667, 0.4306], ["Ga", 0.3333, 1.0, 0.4306], ["Ga", 0.1667, 0.1667, 0.4306], ["Ga", 0.3333, 0.5, 0.4306], ["Ga", 0.5, 0.8333, 0.4306], ["Ga", 0.5, 0.3333, 0.4306], ["Ga", 0.6667, 0.6667, 0.4306], ["Ga", 0.8333, 1.0, 0.4306], ["Ga", 0.6667, 0.1667, 0.4306], ["Ga", 0.8333, 0.5, 0.4306], ["Ga", 0.0, 0.8333, 0.4306], ["Ga", 1.0, 0.3333, 0.4306], ["N", 0.0, 0.5, 0.417], ["N", 0.1667, 0.8333, 0.417], ["N", 0.0, 0.0, 0.417], ["N", 0.1667, 0.3333, 0.417], ["N", 0.3333, 0.6667, 0.417], ["N", 0.3333, 0.1667, 0.417], ["N", 0.5, 0.5, 0.417], ["N", 0.6667, 0.8333, 0.417], ["N", 0.5, 0.0, 0.417], ["N", 0.6667, 0.3333, 0.417], ["N", 0.8333, 0.6667, 0.417], ["N", 0.8333, 0.1667, 0.417], ["Ga", 0.0, 0.5, 0.3754], ["Ga", 0.1667, 0.8333, 0.3754], ["Ga", 0.0, 0.0, 0.3754], ["Ga", 0.1667, 0.3333, 0.3754], ["Ga", 0.3333, 0.6667, 0.3754], ["Ga", 0.3333, 0.1667, 0.3754], ["Ga", 0.5, 0.5, 0.3754], ["Ga", 0.6667, 0.8333, 0.3754], ["Ga", 0.5, 0.0, 0.3754], ["Ga", 0.6667, 0.3333, 0.3754], ["Ga", 0.8333, 0.6667, 0.3754], ["Ga", 0.8333, 0.1667, 0.3754], ["N", 0.1667, 0.6667, 0.3618], ["N", 0.3333, 1.0, 0.3618], ["N", 0.1667, 0.1667, 0.3618], ["N", 0.3333, 0.5, 0.3618], ["N", 0.5, 0.8333, 0.3618], ["N", 0.5, 0.3333, 0.3618], ["N", 0.6667, 0.6667, 0.3618], ["N", 0.8333, 1.0, 0.3618], ["N", 0.6667, 0.1667, 0.3618], ["N", 0.8333, 0.5, 0.3618], ["N", 0.0, 0.8333, 0.3618], ["N", 1.0, 0.3333, 0.3618], ["H", 0.3333, 1.0, 0.3401], ["H", 0.1667, 0.1667, 0.3401], ["H", 0.3333, 0.5, 0.3401], ["H", 0.5, 0.8333, 0.3401], ["H", 0.6667, 0.6667, 0.3401], ["H", 0.6667, 0.1667, 0.3401], ["H", 0.8333, 0.5, 0.3401], ["H", 0.0, 0.8333, 0.3401], ["H", 1.0, 0.3333, 0.3401], ["Ga", 0.002, 0.4971, 0.9979], ["Ga", 0.168, 0.8294, 0.0011], ["Ga", 0.0085, 0.0025, 0.0008], ["Ga", 0.166, 0.3364, 0.0021], ["Ga", 0.3411, 0.6656, 0.9985], ["Ga", 0.3322, 0.1705, 0.0009], ["Ga", 0.4994, 0.497, 0.0003], ["Ga", 0.6665, 0.837, 0.0008], ["Ga", 0.4978, 0.9938, 1.0], ["Ga", 0.6653, 0.3266, 0.9999], ["Ga", 0.8377, 0.6679, 0.0015], ["Ga", 0.8288, 0.1647, 0.9998], ["N", 0.1703, 0.6615, 0.0126], ["N", 0.3328, 0.0025, 0.0122], ["N", 0.1695, 0.1713, 0.0149], ["N", 0.3362, 0.4998, 0.0141], ["N", 0.4981, 0.8319, 0.0155], ["N", 0.5017, 0.3315, 0.0136], ["N", 0.668, 0.6666, 0.0122], ["N", 0.8398, 0.0024, 0.0127], ["N", 0.6612, 0.1594, 0.0144], ["N", 0.8339, 0.4973, 0.0126], ["N", 0.003, 0.8344, 0.0147], ["N", 0.9964, 0.3315, 0.0139], ["Ga", 0.1675, 0.6649, 0.0544], ["Ga", 0.3339, 0.0005, 0.0548], ["Ga", 0.1671, 0.1674, 0.0559], ["Ga", 0.3341, 0.501, 0.0552], ["Ga", 0.4991, 0.833, 0.0557], ["Ga", 0.5005, 0.3331, 0.0552], ["Ga", 0.6667, 0.6669, 0.0548], ["Ga", 0.8344, 0.0009, 0.0547], ["Ga", 0.6657, 0.1651, 0.0553], ["Ga", 0.8339, 0.4992, 0.0546], ["Ga", 0.0006, 0.8339, 0.0557], ["Ga", 0.9991, 0.3334, 0.0551], ["N", 0.0, 0.5, 0.0688], ["N", 0.1667, 0.8333, 0.0688], ["N", 0.0, 0.0, 0.0688], ["N", 0.1667, 0.3333, 0.0688], ["N", 0.3333, 0.6667, 0.0688], ["N", 0.3333, 0.1667, 0.0688], ["N", 0.5, 0.5, 0.0688], ["N", 0.6667, 0.8333, 0.0688], ["N", 0.5, 0.0, 0.0688], ["N", 0.6667, 0.3333, 0.0688], ["N", 0.8333, 0.6667, 0.0688], ["N", 0.8333, 0.1667, 0.0688], ["Ga", 0.0, 0.5, 0.1104], ["Ga", 0.1667, 0.8333, 0.1104], ["Ga", 0.0, 0.0, 0.1104], ["Ga", 0.1667, 0.3333, 0.1104], ["Ga", 0.3333, 0.6667, 0.1104], ["Ga", 0.3333, 0.1667, 0.1104], ["Ga", 0.5, 0.5, 0.1104], ["Ga", 0.6667, 0.8333, 0.1104], ["Ga", 0.5, 0.0, 0.1104], ["Ga", 0.6667, 0.3333, 0.1104], ["Ga", 0.8333, 0.6667, 0.1104], ["Ga", 0.8333, 0.1667, 0.1104], ["N", 0.1667, 0.6667, 0.124], ["N", 0.3333, 1.0, 0.124], ["N", 0.1667, 0.1667, 0.124], ["N", 0.3333, 0.5, 0.124], ["N", 0.5, 0.8333, 0.124], ["N", 0.5, 0.3333, 0.124], ["N", 0.6667, 0.6667, 0.124], ["N", 0.8333, 1.0, 0.124], ["N", 0.6667, 0.1667, 0.124], ["N", 0.8333, 0.5, 0.124], ["N", 0.0, 0.8333, 0.124], ["N", 1.0, 0.3333, 0.124], ["Ga", 0.1667, 0.6667, 0.1655], ["Ga", 0.3333, 1.0, 0.1655], ["Ga", 0.1667, 0.1667, 0.1655], ["Ga", 0.3333, 0.5, 0.1655], ["Ga", 0.5, 0.8333, 0.1655], ["Ga", 0.5, 0.3333, 0.1655], ["Ga", 0.6667, 0.6667, 0.1655], ["Ga", 0.8333, 1.0, 0.1655], ["Ga", 0.6667, 0.1667, 0.1655], ["Ga", 0.8333, 0.5, 0.1655], ["Ga", 0.0, 0.8333, 0.1655], ["Ga", 1.0, 0.3333, 0.1655], ["N", 0.0, 0.5, 0.1791], ["N", 0.1667, 0.8333, 0.1791], ["N", 0.0, 0.0, 0.1791], ["N", 0.1667, 0.3333, 0.1791], ["N", 0.3333, 0.6667, 0.1791], ["N", 0.3333, 0.1667, 0.1791], ["N", 0.5, 0.5, 0.1791], ["N", 0.6667, 0.8333, 0.1791], ["N", 0.5, 0.0, 0.1791], ["N", 0.6667, 0.3333, 0.1791], ["N", 0.8333, 0.6667, 0.1791], ["N", 0.8333, 0.1667, 0.1791], ["Ga", 0.0, 0.5, 0.2207], ["Ga", 0.1667, 0.8333, 0.2207], ["Ga", 0.0, 0.0, 0.2207], ["Ga", 0.1667, 0.3333, 0.2207], ["Ga", 0.3333, 0.6667, 0.2207], ["Ga", 0.3333, 0.1667, 0.2207], ["Ga", 0.5, 0.5, 0.2207], ["Ga", 0.6667, 0.8333, 0.2207], ["Ga", 0.5, 0.0, 0.2207], ["Ga", 0.6667, 0.3333, 0.2207], ["Ga", 0.8333, 0.6667, 0.2207], ["Ga", 0.8333, 0.1667, 0.2207], ["N", 0.1667, 0.6667, 0.2343], ["N", 0.3333, 1.0, 0.2343], ["N", 0.1667, 0.1667, 0.2343], ["N", 0.3333, 0.5, 0.2343], ["N", 0.5, 0.8333, 0.2343], ["N", 0.5, 0.3333, 0.2343], ["N", 0.6667, 0.6667, 0.2343], ["N", 0.8333, 1.0, 0.2343], ["N", 0.6667, 0.1667, 0.2343], ["N", 0.8333, 0.5, 0.2343], ["N", 0.0, 0.8333, 0.2343], ["N", 1.0, 0.3333, 0.2343], ["H", 0.3333, 1.0, 0.256], ["H", 0.1667, 0.1667, 0.256], ["H", 0.3333, 0.5, 0.256], ["H", 0.5, 0.8333, 0.256], ["H", 0.6667, 0.6667, 0.256], ["H", 0.6667, 0.1667, 0.256], ["H", 0.8333, 0.5, 0.256], ["H", 0.0, 0.8333, 0.256], ["H", 1.0, 0.3333, 0.256], ["B", 0.4995, 0.9668, 0.6781], ["B", 0.9925, 0.5336, 0.7113], ["B", 0.6964, 0.6971, 0.8661], ["O", 0.1916, 0.7211, 0.7739], ["O", 0.7557, 0.1549, 0.7097], ["O", 0.0759, 0.2857, 0.8641], ["O", 0.2667, 0.0119, 0.7165], ["O", 0.6237, 0.3672, 0.8684], ["O", 0.8941, 0.3005, 0.6751], ["O", 0.648, 0.8735, 0.9644], ["O", 0.4612, 0.808, 0.8079], ["O", 0.5525, 0.3939, 0.6772], ["O", 0.8985, 0.5736, 0.8445], ["B", 0.5756, 0.6764, 0.7025], ["B", 0.0787, 0.6894, 0.79], ["B", 0.8596, 0.7201, 0.934], ["B", 0.7815, 0.939, 0.8787], ["O", 0.3119, 0.2143, 0.9589], ["O", 0.8729, 0.4313, 0.726], ["O", 0.9097, 0.9477, 0.8854], ["B", 0.9747, 0.5226, 0.8328], ["O", 0.9634, 0.4424, 0.6344], ["B", 0.8144, 0.7792, 0.7334], ["Y", 0.274, 0.2773, 0.8768], ["B", 0.9126, 0.7033, 0.8493], ["O", 0.7412, 0.7023, 0.9265], ["O", 0.7923, 0.7154, 0.8457], ["O", 0.4506, 0.5725, 0.7142], ["B", 0.8933, 0.3381, 0.7432], ["O", 0.9982, 0.7467, 0.7913], ["O", 0.5632, 0.7091, 0.6752], ["O", 0.8124, 0.1983, 0.9623], ["O", 0.1668, 0.3541, 0.7041], ["O", 0.8705, 0.1883, 0.6324], ["B", 0.9612, 0.4041, 0.9369], ["B", 0.0015, 0.7873, 0.6467], ["B", 0.5782, 0.4121, 0.6484], ["O", 0.1319, 0.8563, 0.634], ["O", 0.7781, 0.2307, 0.7563], ["O", 0.0427, 0.3592, 0.9225], ["O", 0.4414, 0.4032, 0.8493], ["B", 0.7487, 0.2643, 0.9499], ["O", 0.3317, 0.5454, 0.8919], ["O", 0.2376, 0.0459, 0.8051], ["O", 0.1835, 0.171, 0.6844], ["O", 0.194, 0.3667, 0.6352], ["B", 0.137, 0.4338, 0.7261], ["O", 0.5835, 0.0631, 0.9223], ["O", 0.3616, 0.8521, 0.6745], ["O", 0.3369, 0.1853, 0.6374], ["O", 0.5119, 0.0944, 0.6826], ["B", 0.556, 0.2205, 0.8671], ["B", 0.0932, 0.382, 0.8443], ["O", 0.6697, 0.8495, 0.6346], ["O", 0.8176, 0.8302, 0.7591], ["O", 0.6433, 0.1686, 0.8645], ["O", 0.8792, 0.6988, 0.6347], ["O", 0.4742, 0.6466, 0.7638], ["O", 0.05, 0.571, 0.8083], ["O", 0.6582, 0.3582, 0.6372], ["O", 0.9921, 0.0073, 0.8375], ["O", 0.4188, 0.946, 0.6303], ["B", 0.6214, 0.9674, 0.9145], ["O", 0.6163, 0.5699, 0.8788], ["O", 0.9552, 0.1356, 0.6964], ["O", 0.1319, 0.2038, 0.9277], ["O", 0.9268, 0.7703, 0.7228], ["O", 0.2565, 0.4984, 0.7458], ["Y", 0.6464, 0.8562, 0.7783], ["B", 0.5114, 0.8236, 0.9539], ["B", 0.3257, 0.0037, 0.8092], ["Y", 0.6869, 0.3023, 0.6849], ["O", 0.0732, 0.0281, 0.9634], ["O", 0.4085, 0.684, 0.9615], ["B", 0.9638, 0.7385, 0.6978], ["Y", 0.2727, 0.0251, 0.6692], ["Y", 0.3316, 0.3892, 0.6664], ["O", 0.7951, 0.0247, 0.8525], ["O", 0.3158, 0.8972, 0.8301], ["O", 0.6519, 0.2906, 0.9615], ["B", 0.8716, 0.1905, 0.6933], ["O", 0.8251, 0.3405, 0.9248], ["O", 0.1198, 0.0606, 0.7502], ["O", 0.4068, 0.3668, 0.9174], ["O", 0.3343, 0.6966, 0.6354], ["O", 0.0105, 0.8314, 0.6752], ["O", 0.6398, 0.9836, 0.7461], ["B", 0.1946, 0.0362, 0.7338], ["O", 0.0164, 0.342, 0.7435], ["O", 0.5265, 0.8293, 0.9219], ["B", 0.6156, 0.8342, 0.6604], ["Y", 0.2727, 0.598, 0.792], ["O", 0.445, 0.017, 0.795], ["B", 0.3986, 0.5738, 0.741], ["B", 0.1005, 0.2144, 0.6959], ["O", 0.7437, 0.0123, 0.9006], ["B", 0.0358, 0.7603, 0.9499], ["O", 0.0001, 0.4934, 0.9587], ["B", 0.4075, 0.3486, 0.9452], ["B", 0.2902, 0.63, 0.8855], ["B", 0.0162, 0.9757, 0.8666], ["B", 0.3672, 0.8229, 0.6452], ["O", 0.4147, 0.147, 0.8694], ["O", 0.3356, 0.972, 0.9217], ["O", 0.9656, 0.6167, 0.6936], ["O", 0.9767, 0.4105, 0.846], ["O", 0.1541, 0.8032, 0.9628], ["B", 0.7204, 0.1137, 0.7391], ["O", 0.1152, 0.5391, 0.7122], ["O", 0.1967, 0.447, 0.8258], ["Y", 0.02, 0.9465, 0.7907], ["O", 0.0287, 0.8157, 0.8586], ["Y", 0.8426, 0.2317, 0.8799], ["Y", 0.5239, 0.6153, 0.9203], ["B", 0.871, 0.0098, 0.8312], ["B", 0.4471, 0.9911, 0.9346], ["B", 0.1669, 0.1409, 0.9495], ["O", 0.6674, 0.7963, 0.8755], ["O", 0.8354, 0.9905, 0.8034], ["O", 0.2478, 0.7132, 0.8794], ["B", 0.5584, 0.4409, 0.8635], ["O", 0.455, 0.9295, 0.9615], ["O", 0.1702, 0.3666, 0.9639], ["B", 0.9213, 0.3141, 0.6449], ["O", 0.5224, 0.4812, 0.6341], ["O", 0.1507, 0.0534, 0.8766], ["O", 0.4916, 0.4641, 0.9613], ["O", 0.6999, 0.7326, 0.7155], ["O", 0.6093, 0.9449, 0.6735], ["Y", 0.2547, 0.9277, 0.8772], ["B", 0.1153, 0.3121, 0.9386], ["O", 0.9933, 0.7644, 0.9224], ["O", 0.8961, 0.6992, 0.963], ["B", 0.4199, 0.9021, 0.8116]]}, "structure_after_r2scan": {"lattice_angstrom": [[9.567, 5.524, 0.0], [-9.567, 5.524, 0.0], [0.0, 0.0, 47.068]], "sites_fractional": [["Ga", 0.997, 0.4937, 0.597], ["Ga", 0.1671, 0.8381, 0.5956], ["Ga", 0.0009, 0.0031, 0.5888], ["Ga", 0.1683, 0.3386, 0.598], ["Ga", 0.3339, 0.6688, 0.597], ["Ga", 0.3345, 0.1704, 0.599], ["Ga", 0.5027, 0.4995, 0.5958], ["Ga", 0.6654, 0.8337, 0.5965], ["Ga", 0.4926, 0.9956, 0.5946], ["Ga", 0.6664, 0.3364, 0.5973], ["Ga", 0.8377, 0.6689, 0.5967], ["Ga", 0.8379, 0.1698, 0.5946], ["N", 0.1633, 0.6666, 0.584], ["N", 0.3296, 0.0044, 0.5818], ["N", 0.1686, 0.1709, 0.5831], ["N", 0.3383, 0.5051, 0.5831], ["N", 0.5009, 0.8333, 0.5818], ["N", 0.5001, 0.3321, 0.5824], ["N", 0.6705, 0.6685, 0.5835], ["N", 0.8317, 0.9996, 0.5819], ["N", 0.6647, 0.1668, 0.5843], ["N", 0.8333, 0.5005, 0.5831], ["N", 0.9997, 0.8352, 0.5812], ["N", 0.0043, 0.3353, 0.581], ["Ga", 0.166, 0.666, 0.5418], ["Ga", 0.3325, 0.0013, 0.5409], ["Ga", 0.1697, 0.1699, 0.5409], ["Ga", 0.3342, 0.5011, 0.5416], ["Ga", 0.4997, 0.8327, 0.5409], ["Ga", 0.5, 0.3327, 0.5413], ["Ga", 0.6672, 0.6667, 0.5416], ["Ga", 0.8313, 0.9997, 0.5401], ["Ga", 0.6659, 0.1673, 0.5416], ["Ga", 0.8334, 0.4997, 0.5415], ["Ga", 0.9999, 0.8319, 0.5399], ["Ga", 0.0017, 0.3344, 0.5406], ["N", 0.0, 0.5, 0.5273], ["N", 0.1667, 0.8333, 0.5273], ["N", 0.0, 0.0, 0.5273], ["N", 0.1667, 0.3333, 0.5273], ["N", 0.3333, 0.6667, 0.5273], ["N", 0.3333, 0.1667, 0.5273], ["N", 0.5, 0.5, 0.5273], ["N", 0.6667, 0.8333, 0.5273], ["N", 0.5, 0.0, 0.5273], ["N", 0.6667, 0.3333, 0.5273], ["N", 0.8333, 0.6667, 0.5273], ["N", 0.8333, 0.1667, 0.5273], ["Ga", 0.0, 0.5, 0.4857], ["Ga", 0.1667, 0.8333, 0.4857], ["Ga", 0.0, 0.0, 0.4857], ["Ga", 0.1667, 0.3333, 0.4857], ["Ga", 0.3333, 0.6667, 0.4857], ["Ga", 0.3333, 0.1667, 0.4857], ["Ga", 0.5, 0.5, 0.4857], ["Ga", 0.6667, 0.8333, 0.4857], ["Ga", 0.5, 0.0, 0.4857], ["Ga", 0.6667, 0.3333, 0.4857], ["Ga", 0.8333, 0.6667, 0.4857], ["Ga", 0.8333, 0.1667, 0.4857], ["N", 0.1667, 0.6667, 0.4722], ["N", 0.3333, 1.0, 0.4722], ["N", 0.1667, 0.1667, 0.4722], ["N", 0.3333, 0.5, 0.4722], ["N", 0.5, 0.8333, 0.4722], ["N", 0.5, 0.3333, 0.4722], ["N", 0.6667, 0.6667, 0.4722], ["N", 0.8333, 1.0, 0.4722], ["N", 0.6667, 0.1667, 0.4722], ["N", 0.8333, 0.5, 0.4722], ["N", 0.0, 0.8333, 0.4722], ["N", 1.0, 0.3333, 0.4722], ["Ga", 0.1667, 0.6667, 0.4306], ["Ga", 0.3333, 1.0, 0.4306], ["Ga", 0.1667, 0.1667, 0.4306], ["Ga", 0.3333, 0.5, 0.4306], ["Ga", 0.5, 0.8333, 0.4306], ["Ga", 0.5, 0.3333, 0.4306], ["Ga", 0.6667, 0.6667, 0.4306], ["Ga", 0.8333, 1.0, 0.4306], ["Ga", 0.6667, 0.1667, 0.4306], ["Ga", 0.8333, 0.5, 0.4306], ["Ga", 0.0, 0.8333, 0.4306], ["Ga", 1.0, 0.3333, 0.4306], ["N", 0.0, 0.5, 0.417], ["N", 0.1667, 0.8333, 0.417], ["N", 0.0, 0.0, 0.417], ["N", 0.1667, 0.3333, 0.417], ["N", 0.3333, 0.6667, 0.417], ["N", 0.3333, 0.1667, 0.417], ["N", 0.5, 0.5, 0.417], ["N", 0.6667, 0.8333, 0.417], ["N", 0.5, 0.0, 0.417], ["N", 0.6667, 0.3333, 0.417], ["N", 0.8333, 0.6667, 0.417], ["N", 0.8333, 0.1667, 0.417], ["Ga", 0.0, 0.5, 0.3754], ["Ga", 0.1667, 0.8333, 0.3754], ["Ga", 0.0, 0.0, 0.3754], ["Ga", 0.1667, 0.3333, 0.3754], ["Ga", 0.3333, 0.6667, 0.3754], ["Ga", 0.3333, 0.1667, 0.3754], ["Ga", 0.5, 0.5, 0.3754], ["Ga", 0.6667, 0.8333, 0.3754], ["Ga", 0.5, 0.0, 0.3754], ["Ga", 0.6667, 0.3333, 0.3754], ["Ga", 0.8333, 0.6667, 0.3754], ["Ga", 0.8333, 0.1667, 0.3754], ["N", 0.1667, 0.6667, 0.3618], ["N", 0.3333, 1.0, 0.3618], ["N", 0.1667, 0.1667, 0.3618], ["N", 0.3333, 0.5, 0.3618], ["N", 0.5, 0.8333, 0.3618], ["N", 0.5, 0.3333, 0.3618], ["N", 0.6667, 0.6667, 0.3618], ["N", 0.8333, 1.0, 0.3618], ["N", 0.6667, 0.1667, 0.3618], ["N", 0.8333, 0.5, 0.3618], ["N", 0.0, 0.8333, 0.3618], ["N", 1.0, 0.3333, 0.3618], ["H", 0.3333, 1.0, 0.3401], ["H", 0.1667, 0.1667, 0.3401], ["H", 0.3333, 0.5, 0.3401], ["H", 0.5, 0.8333, 0.3401], ["H", 0.6667, 0.6667, 0.3401], ["H", 0.6667, 0.1667, 0.3401], ["H", 0.8333, 0.5, 0.3401], ["H", 0.0, 0.8333, 0.3401], ["H", 1.0, 0.3333, 0.3401], ["Ga", 0.0019, 0.4976, 0.9983], ["Ga", 0.1666, 0.83, 0.0006], ["Ga", 0.007, 0.0026, 0.0005], ["Ga", 0.1656, 0.3369, 0.0025], ["Ga", 0.3387, 0.6659, 0.998], ["Ga", 0.3316, 0.1709, 0.0004], ["Ga", 0.499, 0.4975, 0.0002], ["Ga", 0.6651, 0.8342, 0.0003], ["Ga", 0.4979, 0.9943, 0.9997], ["Ga", 0.6642, 0.326, 0.9998], ["Ga", 0.8368, 0.6674, 0.0009], ["Ga", 0.8283, 0.1656, 1.0], ["N", 0.1692, 0.6628, 0.0127], ["N", 0.3324, 0.0025, 0.0119], ["N", 0.1687, 0.1711, 0.0149], ["N", 0.336, 0.5012, 0.0141], ["N", 0.4984, 0.8322, 0.015], ["N", 0.5009, 0.3315, 0.0135], ["N", 0.6679, 0.6655, 0.0125], ["N", 0.8373, 0.0013, 0.0123], ["N", 0.6608, 0.1598, 0.0146], ["N", 0.8331, 0.4973, 0.0124], ["N", 0.0017, 0.8343, 0.0144], ["N", 0.9957, 0.3318, 0.0142], ["Ga", 0.1675, 0.6652, 0.0544], ["Ga", 0.3338, 0.0006, 0.0545], ["Ga", 0.167, 0.1674, 0.0558], ["Ga", 0.3341, 0.5013, 0.0552], ["Ga", 0.4992, 0.833, 0.0553], ["Ga", 0.5004, 0.3331, 0.055], ["Ga", 0.6668, 0.6667, 0.0547], ["Ga", 0.834, 0.0006, 0.0545], ["Ga", 0.6656, 0.1652, 0.0553], ["Ga", 0.8336, 0.4992, 0.0544], ["Ga", 0.0004, 0.8337, 0.0554], ["Ga", 0.9988, 0.3334, 0.0552], ["N", 0.0, 0.5, 0.0688], ["N", 0.1667, 0.8333, 0.0688], ["N", 0.0, 0.0, 0.0688], ["N", 0.1667, 0.3333, 0.0688], ["N", 0.3333, 0.6667, 0.0688], ["N", 0.3333, 0.1667, 0.0688], ["N", 0.5, 0.5, 0.0688], ["N", 0.6667, 0.8333, 0.0688], ["N", 0.5, 0.0, 0.0688], ["N", 0.6667, 0.3333, 0.0688], ["N", 0.8333, 0.6667, 0.0688], ["N", 0.8333, 0.1667, 0.0688], ["Ga", 0.0, 0.5, 0.1104], ["Ga", 0.1667, 0.8333, 0.1104], ["Ga", 0.0, 0.0, 0.1104], ["Ga", 0.1667, 0.3333, 0.1104], ["Ga", 0.3333, 0.6667, 0.1104], ["Ga", 0.3333, 0.1667, 0.1104], ["Ga", 0.5, 0.5, 0.1104], ["Ga", 0.6667, 0.8333, 0.1104], ["Ga", 0.5, 0.0, 0.1104], ["Ga", 0.6667, 0.3333, 0.1104], ["Ga", 0.8333, 0.6667, 0.1104], ["Ga", 0.8333, 0.1667, 0.1104], ["N", 0.1667, 0.6667, 0.124], ["N", 0.3333, 1.0, 0.124], ["N", 0.1667, 0.1667, 0.124], ["N", 0.3333, 0.5, 0.124], ["N", 0.5, 0.8333, 0.124], ["N", 0.5, 0.3333, 0.124], ["N", 0.6667, 0.6667, 0.124], ["N", 0.8333, 1.0, 0.124], ["N", 0.6667, 0.1667, 0.124], ["N", 0.8333, 0.5, 0.124], ["N", 0.0, 0.8333, 0.124], ["N", 1.0, 0.3333, 0.124], ["Ga", 0.1667, 0.6667, 0.1655], ["Ga", 0.3333, 1.0, 0.1655], ["Ga", 0.1667, 0.1667, 0.1655], ["Ga", 0.3333, 0.5, 0.1655], ["Ga", 0.5, 0.8333, 0.1655], ["Ga", 0.5, 0.3333, 0.1655], ["Ga", 0.6667, 0.6667, 0.1655], ["Ga", 0.8333, 1.0, 0.1655], ["Ga", 0.6667, 0.1667, 0.1655], ["Ga", 0.8333, 0.5, 0.1655], ["Ga", 0.0, 0.8333, 0.1655], ["Ga", 1.0, 0.3333, 0.1655], ["N", 0.0, 0.5, 0.1791], ["N", 0.1667, 0.8333, 0.1791], ["N", 0.0, 0.0, 0.1791], ["N", 0.1667, 0.3333, 0.1791], ["N", 0.3333, 0.6667, 0.1791], ["N", 0.3333, 0.1667, 0.1791], ["N", 0.5, 0.5, 0.1791], ["N", 0.6667, 0.8333, 0.1791], ["N", 0.5, 0.0, 0.1791], ["N", 0.6667, 0.3333, 0.1791], ["N", 0.8333, 0.6667, 0.1791], ["N", 0.8333, 0.1667, 0.1791], ["Ga", 0.0, 0.5, 0.2207], ["Ga", 0.1667, 0.8333, 0.2207], ["Ga", 0.0, 0.0, 0.2207], ["Ga", 0.1667, 0.3333, 0.2207], ["Ga", 0.3333, 0.6667, 0.2207], ["Ga", 0.3333, 0.1667, 0.2207], ["Ga", 0.5, 0.5, 0.2207], ["Ga", 0.6667, 0.8333, 0.2207], ["Ga", 0.5, 0.0, 0.2207], ["Ga", 0.6667, 0.3333, 0.2207], ["Ga", 0.8333, 0.6667, 0.2207], ["Ga", 0.8333, 0.1667, 0.2207], ["N", 0.1667, 0.6667, 0.2343], ["N", 0.3333, 1.0, 0.2343], ["N", 0.1667, 0.1667, 0.2343], ["N", 0.3333, 0.5, 0.2343], ["N", 0.5, 0.8333, 0.2343], ["N", 0.5, 0.3333, 0.2343], ["N", 0.6667, 0.6667, 0.2343], ["N", 0.8333, 1.0, 0.2343], ["N", 0.6667, 0.1667, 0.2343], ["N", 0.8333, 0.5, 0.2343], ["N", 0.0, 0.8333, 0.2343], ["N", 1.0, 0.3333, 0.2343], ["H", 0.3333, 1.0, 0.256], ["H", 0.1667, 0.1667, 0.256], ["H", 0.3333, 0.5, 0.256], ["H", 0.5, 0.8333, 0.256], ["H", 0.6667, 0.6667, 0.256], ["H", 0.6667, 0.1667, 0.256], ["H", 0.8333, 0.5, 0.256], ["H", 0.0, 0.8333, 0.256], ["H", 1.0, 0.3333, 0.256], ["B", 0.5081, 0.972, 0.6782], ["B", 0.9848, 0.517, 0.7127], ["B", 0.6877, 0.6816, 0.8663], ["O", 0.1768, 0.7079, 0.7729], ["O", 0.7542, 0.1539, 0.7102], ["O", 0.072, 0.2753, 0.8623], ["O", 0.2609, 0.9993, 0.7162], ["O", 0.6244, 0.3706, 0.861], ["O", 0.8893, 0.296, 0.6751], ["O", 0.6388, 0.8399, 0.9627], ["O", 0.455, 0.8002, 0.8073], ["O", 0.5507, 0.3905, 0.6775], ["O", 0.9174, 0.5844, 0.8498], ["B", 0.5843, 0.6702, 0.7035], ["B", 0.0769, 0.6884, 0.7919], ["B", 0.8536, 0.6779, 0.9316], ["B", 0.7937, 0.9285, 0.8816], ["O", 0.3112, 0.216, 0.9591], ["O", 0.8709, 0.4175, 0.7288], ["O", 0.9224, 0.9395, 0.8874], ["B", 0.9921, 0.535, 0.8372], ["O", 0.9632, 0.4405, 0.6346], ["B", 0.8174, 0.765, 0.7347], ["Y", 0.2557, 0.2736, 0.8796], ["B", 0.9172, 0.7065, 0.8526], ["O", 0.7322, 0.6353, 0.9214], ["O", 0.7927, 0.7061, 0.8479], ["O", 0.4501, 0.5708, 0.7127], ["B", 0.8948, 0.3243, 0.7453], ["O", 0.9992, 0.7487, 0.7945], ["O", 0.591, 0.7256, 0.6774], ["O", 0.8096, 0.1924, 0.9623], ["O", 0.1657, 0.3416, 0.7049], ["O", 0.8719, 0.1868, 0.6324], ["B", 0.9603, 0.4062, 0.937], ["B", 0.0029, 0.7785, 0.6474], ["B", 0.5766, 0.4096, 0.6486], ["O", 0.1327, 0.8539, 0.6344], ["O", 0.7817, 0.2129, 0.758], ["O", 0.0443, 0.3634, 0.9225], ["O", 0.407, 0.3554, 0.8479], ["B", 0.7478, 0.2609, 0.9499], ["O", 0.3209, 0.5391, 0.8935], ["O", 0.2423, 0.0465, 0.8018], ["O", 0.175, 0.1568, 0.6839], ["O", 0.1926, 0.3627, 0.6354], ["B", 0.1365, 0.424, 0.7264], ["O", 0.5936, 0.0625, 0.9204], ["O", 0.3713, 0.8544, 0.675], ["O", 0.3363, 0.1834, 0.6376], ["O", 0.5167, 0.0983, 0.6826], ["B", 0.5872, 0.2286, 0.8616], ["B", 0.0968, 0.3823, 0.8441], ["O", 0.6757, 0.8507, 0.6346], ["O", 0.8191, 0.8258, 0.7591], ["O", 0.6963, 0.2054, 0.8598], ["O", 0.8807, 0.6927, 0.635], ["O", 0.4758, 0.6471, 0.7624], ["O", 0.0601, 0.5801, 0.8118], ["O", 0.6581, 0.3579, 0.6374], ["O", 0.9947, 0.994, 0.8379], ["O", 0.4188, 0.9457, 0.6306], ["B", 0.6281, 0.9623, 0.9145], ["O", 0.5768, 0.5523, 0.8715], ["O", 0.9492, 0.1293, 0.6959], ["O", 0.1316, 0.2072, 0.9279], ["O", 0.9336, 0.7622, 0.7241], ["O", 0.2581, 0.495, 0.745], ["Y", 0.6465, 0.8523, 0.7789], ["B", 0.5055, 0.8148, 0.953], ["B", 0.3267, 0.0013, 0.8076], ["Y", 0.6911, 0.3097, 0.6867], ["O", 0.0714, 0.0308, 0.9632], ["O", 0.3902, 0.6832, 0.9604], ["B", 0.9611, 0.7222, 0.699], ["Y", 0.2758, 0.0208, 0.6693], ["Y", 0.3258, 0.3756, 0.6667], ["O", 0.7971, 0.0051, 0.855], ["O", 0.3056, 0.8885, 0.8278], ["O", 0.6494, 0.2853, 0.9615], ["B", 0.8663, 0.1853, 0.6932], ["O", 0.825, 0.339, 0.9252], ["O", 0.1136, 0.0561, 0.7481], ["O", 0.4079, 0.3664, 0.9174], ["O", 0.3376, 0.6971, 0.6358], ["O", 0.0138, 0.814, 0.6764], ["O", 0.6397, 0.9704, 0.7444], ["B", 0.1877, 0.027, 0.7326], ["O", 0.02, 0.3329, 0.745], ["O", 0.525, 0.8253, 0.9211], ["B", 0.6289, 0.8417, 0.6611], ["Y", 0.2675, 0.5927, 0.791], ["O", 0.45, 0.0152, 0.795], ["B", 0.3999, 0.5727, 0.7399], ["B", 0.0944, 0.2028, 0.6961], ["O", 0.7553, 0.0035, 0.9032], ["B", 0.0325, 0.7486, 0.9494], ["O", 0.9974, 0.4934, 0.9591], ["B", 0.408, 0.3508, 0.9454], ["B", 0.2853, 0.6286, 0.887], ["B", 0.0256, 0.9565, 0.8673], ["B", 0.3723, 0.8236, 0.6457], ["O", 0.4539, 0.1266, 0.8653], ["O", 0.3485, 0.9867, 0.9226], ["O", 0.9468, 0.5921, 0.6948], ["O", 0.999, 0.4274, 0.8506], ["O", 0.1521, 0.8046, 0.9623], ["B", 0.7203, 0.1029, 0.7391], ["O", 0.1083, 0.5244, 0.7119], ["O", 0.1952, 0.4398, 0.8244], ["Y", 0.0216, 0.948, 0.7903], ["O", 0.0318, 0.8238, 0.8617], ["Y", 0.8608, 0.2243, 0.8818], ["Y", 0.5301, 0.614, 0.9182], ["B", 0.8725, 0.9949, 0.833], ["B", 0.4605, 0.9994, 0.9341], ["B", 0.1668, 0.1429, 0.9496], ["O", 0.6752, 0.783, 0.8803], ["O", 0.8319, 0.9796, 0.8053], ["O", 0.2517, 0.7167, 0.8801], ["B", 0.5349, 0.419, 0.8585], ["O", 0.4719, 0.9376, 0.9609], ["O", 0.1664, 0.3662, 0.9645], ["B", 0.9197, 0.3119, 0.645], ["O", 0.5192, 0.4785, 0.6347], ["O", 0.1642, 0.0534, 0.8765], ["O", 0.4895, 0.4668, 0.9614], ["O", 0.6991, 0.6964, 0.718], ["O", 0.6185, 0.953, 0.6728], ["Y", 0.2777, 0.9378, 0.877], ["B", 0.1152, 0.3155, 0.939], ["O", 0.9887, 0.7214, 0.9215], ["O", 0.8928, 0.6998, 0.9621], ["B", 0.4152, 0.896, 0.8109]]}, "definitions": "The barrier for holes is the channel's valence edge less the insulator's, and that for electrons is the insulator's conduction edge less the channel's. By our own rule, the glass's valence edge passes over one filled level for every 20 anions, which in oxides usually puts it 0.2 to 0.7 eV under the highest, and with nitrogen can put it further. Its conduction edge passes over up to as many empty levels that are spread over fewer than ten atoms.", "run_times": ["r²SCAN and HSE06 on the channel's crystal (4 atoms): 11 s on 16 vCPUs (Intel Xeon).", "melt, quench and vibrations of the glass with PET-MAD, 6 runs (125 atoms): 1,165 to 4,901 s each on 4 vCPUs (AMD EPYC, Intel Xeon).", "r²SCAN relaxation of the glass in the DFT code, 6 runs (125 atoms): 415 to 744 s each on 16 vCPUs (AMD EPYC, Intel Xeon).", "levels of the glass in the DFT code, once with HSE06 and twice with dielectric-dependent PBE0, 6 runs (125 atoms): 225 to 675 s each on 16 vCPUs (AMD EPYC, Intel Xeon).", "melt and quench of the insulator on the channel with PET-MAD, 10 runs (302 atoms): 1,506 to 2,390 s each on 16 vCPUs (AMD EPYC).", "r²SCAN relaxation of the stack in the DFT code, 10 runs (392 atoms): 441 to 1,393 s each on 16 vCPUs (AMD EPYC, Intel Xeon)."]}